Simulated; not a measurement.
{"material": "amorphous Si₆₀Mg₄₀ oxide", "family": "silicate glasses and oxynitrides", "design": {"base": "Si", "second": "Mg", "second_percent": 40, "third": null, "third_percent": 0, "fourth": null, "fourth_percent": 0, "nitrogen": 0}, "nominal_atomic_percent": {"Mg": 15.38, "O": 61.54, "Si": 23.08}, "method": "The learned potential PET-MAD-S 1.6 cooled 6 melts of about 100 atoms (starting temperature 3600 to 4300 K) at 80 to 94 K/ps, with its pressure corrected to DFT's, to 45% of their starting temperature, and then to 300 K in a few ps. r²SCAN+rVV10 then relaxed each glass's atoms and volume at 0 K. Springs kept the hot anions from pairing. So fast a quench leaves more disorder than a real glass has, and the composition may really crystallise or unmix. VASP then calculated the cells in r²SCAN+rVV10 at one k-point, without spin. A cell counts as relaxed if no force is over 0.15 eV/Å. A learned potential proposes how the ions follow a strain or a field, and directions in which it slides are pinned. That can leave one cell's modulus a fifth too high. The moduli are Voigt's averages, an upper bound. Neighbours are counted within 1.32 times the cation's usual distance to its three nearest anions, and their means are over the cations. The mean bond length averages each kind of bond's median. The formation energy is from the elements' crystals and molecules, whose runs had their own cutoff and k-meshes, with no correction. The electrons' responses are plain r²SCAN's. The spectrum is of independent electrons on a finer mesh, with the empty bands raised by HSE06's shift. Tauc's line is fitted where α is 30,000 to 200,000 per cm, and no gap is given where it ends well below the cells' lowest transitions. The index is at 633 nm, from ε∞ in a finite field, with that spectrum's dispersion.", "check_against_measurements": {"summary": "Against measurements on dense films and bulk glasses of oxides and oxynitrides, this method's mean error, and its root-mean-square error in a change, were: density 1% low and 5% (45 cases); Young's modulus 18% low and 21% (29 cases); index 1% high and 3% (34 cases); dielectric constant κ 3% low and 37% (76 cases); Tauc gap 13% low and 23% (31 cases, and 1 with no value). Over amorphous materials of all sorts, they were 1% high and 2% for 50 bond lengths, and 1% high and 13% for 53 coordination numbers. No formation energy or thermal conductivity was compared.", "properties": {"density": {"bar": "met", "least_change_taken_as_resolved": "12%"}, "Young's modulus": {"bar": "missed, with an error in a change of 21% (23% among films), against a bar of 11% and 64% for predicting no change", "least_change_taken_as_resolved": "26%"}, "refractive index": {"bar": "missed, with an error in a change of 4.1% among films, against a bar of 3.5% and 19% for predicting no change", "least_change_taken_as_resolved": "7%"}, "dielectric constant κ": {"bar": "missed, with an error in a change of 37% (45% among films), against a bar of 15% and 90% for predicting no change", "least_change_taken_as_resolved": "57%"}, "Tauc gap": {"bar": "missed, with an error in a change of 23%, against a bar of 9% and 39% for predicting no change", "least_change_taken_as_resolved": "26%"}, "mean bond length": {"bar": "missed, with an error in a change of 2.7% among films, against a bar of 2% and 22% for predicting no change", "least_change_taken_as_resolved": "4%"}, "mean coordination number": {"bar": "missed, with an error in a change of 13% (15% among films), against a bar of 10% and 69% for predicting no change", "least_change_taken_as_resolved": "17%"}}}, "density_g_per_cm3": {"mean": 2.657, "standard_error": 0.037, "cells": 6}, "youngs_modulus_gpa": {"mean": 86.015, "standard_error": 5.879, "cells": 6}, "refractive_index": {"mean": 1.565, "standard_error": 0.01, "cells": 4}, "static_dielectric_constant": {"mean": 6.133, "standard_error": 0.099, "cells": 4}, "tauc_gap_ev": {"mean": 6.086, "standard_error": 0.093, "cells": 4}, "mean_coordination": {"mean": 4.326, "standard_error": 0.061, "cells": 6}, "mean_bond_length_angstrom": {"mean": 1.805, "standard_error": 0.008, "cells": 6}, "formation_energy_ev_per_atom": {"mean": -2.973, "standard_error": 0.006, "cells": 6}, "reuss_lower_bound_on_youngs_modulus_gpa": 73.976, "neighbours": {"Mg": {"O": {"number": 4.793, "median_distance_angstrom": 2.031}}, "O": {"Mg": {"number": 1.198, "median_distance_angstrom": 2.031}, "Si": {"number": 1.505, "median_distance_angstrom": 1.624}}, "Si": {"O": {"number": 4.014, "median_distance_angstrom": 1.624}}}, "spectrum": {"note": "Near and below the gap it includes the defect states that so fast a quench leaves.", "photon_energy_ev": [5.1, 5.6, 6.1, 6.6, 7.1, 7.6, 8.1, 8.6, 9.1], "epsilon_2": [0.0, 0.004, 0.016, 0.058, 0.146, 0.282, 0.436, 0.634, 0.805]}, "notes_on_the_results": {"remarks": ["HSE06's highest filled and lowest empty levels at Γ, which may be a defect's, lie 5.62, 5.65, 5.41, 5.95 eV apart in the cells. It puts the six levels on each side of the gap 1.15 eV further apart, on average, than r²SCAN does.", "Tauc's line is fitted to the cells' mean r²SCAN spectrum of independent electrons, raised by that much, where α is 30,000 to 200,000 cm⁻¹. α first reaches 10,000 cm⁻¹ at 6.60 eV and 100,000 cm⁻¹ at 8.15 eV.", "The cells' own indices are 1.569, 1.576, 1.535, 1.580, and those cells' mean density is 2.669 g/cm³."]}, "run_times": ["melt and quench on the learned potential PET-MAD-S 1.6 (with VASP's single points, to correct its pressure), 4 runs (99 atoms): 5,955 to 6,135 s each on 4 vCPUs (AMD EPYC).", "r²SCAN+rVV10 relaxation in VASP, 6 runs (99 to 101 atoms): 175 to 725 s each on 16 vCPUs (AMD EPYC, Intel Xeon).", "r²SCAN response to a field in VASP, 4 runs (99 to 101 atoms): 761 to 1,679 s each on 16 vCPUs (AMD EPYC).", "r²SCAN+rVV10 force constants in VASP, 4 runs (99 to 101 atoms): 388 to 607 s each on 16 vCPUs (AMD EPYC, Intel Xeon).", "r²SCAN+rVV10 elastic constants in VASP, 6 runs (99 to 101 atoms): 575 to 927 s each on 16 vCPUs (AMD EPYC, Intel Xeon).", "HSE06 levels in VASP, 4 runs (99 to 101 atoms): 75 to 143 s each on 16 vCPUs (AMD EPYC, Intel Xeon).", "r²SCAN optical spectrum in VASP, 4 runs (99 to 101 atoms): 360 to 590 s each on 16 vCPUs (AMD EPYC, Intel Xeon).", "melt and quench on the learned potential PET-MAD-S 1.6, 2 runs (101 atoms): 4,524 to 4,582 s each on 4 vCPUs (AMD EPYC)."]}